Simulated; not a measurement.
{"formula": "C6H10N20O6", "space_group": "P-1", "property": "orbital make-up of the electronic states", "method": {"name": "r²SCAN+rVV10, with Löwdin's projections of the states", "program": "our DFT code", "known_error": "In our tests on 61 crystals, our DFT code and VASP agreed within 0.05 eV on a centre and 1 point on a share nine times in ten, but another choice of orbitals often changes a share by 10 to 60% of itself, and typically moves a centre by 0.1 eV, or by 0.3 for an early metal's d and 0.7 for a metal's p."}, "notes": ["Our DFT code projects the states on free atoms' orbitals, made orthogonal by Löwdin's method, and our own script averages over energy, so counts and shares are approximate.", "A shell's centre is the mean energy of the middle 80% of its filled states, over all its element's atoms, and its marks are the means around their 10% and 90% points. Its count includes its share of the bonds, so a formally empty shell has one too.", "Energies are from the valence-band top, and states are counted down to −12 eV. A shell may have gaps between its marks, so its centre is a mean and needn't be a level. Weight in a distant band can pull a mark far out, and the centre too.", "The shares of the highest filled and the lowest empty state are means over any states that are degenerate with them. Those within 0.3 eV can differ, since a flatter band nearby can outweigh that state.", "The rest of the states lies in shells that aren't named, such as most elements' outer s, or in no orbital, as between the atoms."], "caution": "Some of these results are doubtful; see the notes after them.", "structure": {"cell": {"a": 6.608, "b": 8.267, "c": 8.414, "alpha": 86.25, "beta": 70.73, "gamma": 67.4}, "sites": [["C", "2i", 0.0372, 0.4145, 0.4604], ["C", "2i", 0.224, 0.6025, 0.0116], ["C", "2i", 0.2664, 0.1498, 0.3425], ["H", "2i", 0.0166, 0.8972, 0.6818], ["H", "2i", 0.4124, 0.3399, 0.562], ["H", "2i", 0.3939, 0.001, 0.7086], ["H", "2i", 0.4468, 0.9038, 0.2275], ["H", "2i", 0.4831, 0.6205, 0.6382], ["O", "2i", 0.0901, 0.0702, 0.7008], ["O", "2i", 0.2272, 0.3269, 0.0239], ["O", "2i", 0.4474, 0.3923, 0.795], ["N", "2i", 0.0481, 0.1879, 0.3492], ["N", "2i", 0.0497, 0.8201, 0.1752], ["N", "2i", 0.0601, 0.6591, 0.1625], ["N", "2i", 0.0969, 0.6484, 0.576], ["N", "2i", 0.202, 0.8602, 0.041], ["N", "2i", 0.264, 0.2943, 0.4122], ["N", "2i", 0.3026, 0.43, 0.9393], ["N", "2i", 0.3114, 0.719, 0.9366], ["N", "2i", 0.4522, 0.006, 0.283], ["N", "2i", 0.4594, 0.2957, 0.44]], "relaxed_in": "r²SCAN+rVV10", "starting_structure": "a measured one from the Crystallography Open Database"}, "values": {"filled_shells": {"C 2p": {"electrons_per_atom": 2.0, "centre_eV": -6.46, "lower_mark_eV": -11.1, "upper_mark_eV": -1.5}, "H 1s": {"electrons_per_atom": 0.5, "centre_eV": -8.05, "lower_mark_eV": -10.9, "upper_mark_eV": -4.9}, "O 2p": {"electrons_per_atom": 4.4, "centre_eV": -3.93, "lower_mark_eV": -8.8, "upper_mark_eV": -1.2}, "N 2p": {"electrons_per_atom": 3.2, "centre_eV": -5.56, "lower_mark_eV": -10.4, "upper_mark_eV": -1.2}}, "shares_within_0.3_eV_of_the_valence_band_top_percent": {"N 2p": 83, "C 2p": 13, "O 2p": 2, "the rest": 1}, "shares_within_0.3_eV_of_the_conduction_band_bottom_percent": {"N 2p": 50, "O 2p": 46, "C 2p": 1, "the rest": 3}, "shares_of_the_highest_filled_state_percent": {"N 2p": 82, "C 2p": 12, "O 2p": 4, "the rest": 1}, "shares_of_the_lowest_empty_state_percent": {"O 2p": 48, "N 2p": 47, "C 2p": 2, "H 1s": 1, "the rest": 3}}, "ground_state": {"method": "r²SCAN+rVV10", "program": "our DFT code", "energy_above_hull_meV_per_atom": 489, "magnetic_order": "none"}, "notes_on_the_results": {"notes": ["What a shell has below the lowest energy that is counted, as in the 2s bands of N, O and F, is left out, so its count can be short. That limit may run through a band here, so the marks and centres of C 2p, H 1s and N 2p may depend on it.", "The remaining notes are on the crystal's structure and ground state.", "In our tests on crystals of molecules, so narrow a gap in r²SCAN+rVV10 was typically 25 to 40% narrower than HSE06's, which may itself be too narrow."]}, "run_times": {"this_property": ["Our DFT code, r²SCAN+rVV10 single point with density of states (42 atoms, 80 k-points, 560-point k-mesh for the density of states): 2.1 min on 16 vCPUs (AMD EPYC)."]}}